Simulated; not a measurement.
{"formula": "Cs4BaSn3Se9", "space_group": "R3", "property": "electric field gradients and quadrupole couplings", "method": {"name": "r²SCAN+rVV10", "program": "dft", "known_error": "In our tests on 74 crystals, 83 quadrupole couplings of various elements lay typically 10% from the measured ones, and within 25% four times in five, though small ones can be far off."}, "notes": ["The gradients are for atoms at rest. Vzz is the tensor's principal value of largest size. A coupling is the size of eQVzz/h, for the isotope's tabulated quadrupole moment Q (Stone, IAEA, INDC(NDS)-0833, 2021). A site's number counts its element's sites in the structure's order.", "Spin–orbit coupling is left out, which can move the gradients at and beside Sn. In our tests it moved some heavy elements' by next to nothing, and Bi's in Bi₂Se₃ by over half.", "The remaining notes are on the crystal's structure and ground state.", "The gap in r²SCAN+rVV10 is typically 20 to 30% too narrow, by our tests."], "caution": "Some of these results are doubtful; see the notes after them.", "structure": {"cell": {"a": 14.764, "c": 9.757}, "sites": [["Cs", "3a", 0, 0, 0], ["Cs", "9b", 0.0078, 0.4482, 0.3226], ["Ba", "3a", 0, 0, 0.457], ["Sn", "9b", 0.0111, 0.5677, 0.9198], ["Se", "9b", 0.0171, 0.5903, 0.6577], ["Se", "9b", 0.0317, 0.2021, 0.2844], ["Se", "9b", 0.1734, 0.1172, 0.6977]], "relaxed_in": "r²SCAN+rVV10", "starting_structure": "a guess, made by putting other elements into another crystal's structure, and relaxing or resizing it with learned potentials"}, "values": {"sites": {"Cs1": {"Vzz_1e21_V_per_m2": -4.74, "asymmetry": 0.0, "isotope": "133Cs", "quadrupole_coupling_size_MHz": 0.393, "highest_NQR_line_MHz": 0.084}, "Cs2": {"Vzz_1e21_V_per_m2": 2.69, "asymmetry": 0.32, "isotope": "133Cs", "quadrupole_coupling_size_MHz": 0.223, "highest_NQR_line_MHz": 0.047}, "Ba": {"Vzz_1e21_V_per_m2": -2.12, "asymmetry": 0.0, "Vzz_axis": "along c", "isotope": "137Ba", "quadrupole_coupling_size_MHz": 12.1, "highest_NQR_line_MHz": 6.04}, "Sn": {"Vzz_1e21_V_per_m2": 9.74, "asymmetry": 0.82}, "Se1": {"Vzz_1e21_V_per_m2": -32.1, "asymmetry": 0.5}, "Se2": {"Vzz_1e21_V_per_m2": 36.0, "asymmetry": 0.05}, "Se3": {"Vzz_1e21_V_per_m2": 36.2, "asymmetry": 0.12}}}, "ground_state": {"method": "r²SCAN+rVV10", "program": "dft", "energy_above_hull_meV_per_atom": 0, "magnetic_order": "none"}, "notes_on_the_results": {"notes": ["Where the asymmetry is near 1, Vzz's sign and axis say little."]}, "run_times": {"this_property": ["r²SCAN+rVV10 single point with electric field gradients (17 atoms, 4×4×4 k-mesh): 10 s on 16 vCPUs (AMD EPYC)."]}}